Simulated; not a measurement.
{"formula": "AgHgSI", "space_group": "Pmma", "property": "infrared spectrum", "method": {"name": "r²SCAN+rVV10, from the harmonic vibrations at Γ and the Born charges, with the response to a field in r²SCAN", "program": "dft", "known_error": "In our tests of r²SCAN on 200 measured infrared and Raman lines of 41 crystals, half of the frequencies were within 1.6% and nine in ten within 7%, soft ones worst, but no intensity was compared with a measurement."}, "notes": ["By symmetry, the optical modes are 7Ag + 2B1g + 7B2g + 5B3g, seen in Raman spectra alone; 8B1u + 5B2u + 8B3u, seen in infrared spectra alone; and 3Au, seen in neither.", "Only a few kinds of bond are examined in naming a mode's motion, so it may also stretch others.", "The lines are at their harmonic, transverse frequencies. Stability away from Γ wasn't calculated. Intensities are areas, averaged over directions and for a mole of the formula as it's written. A relative one has the largest as 100, and is null where symmetry forbids the line. Brackets give the direction of the field that is absorbed. Only the main shares of the kinetic energy are given.", "The values leave out spin–orbit coupling.", "The remaining notes are on the crystal's structure and ground state.", "r²SCAN+rVV10 puts Cu's and Ag's filled d levels too high, so such a compound's gap is typically 0.6 to 1.1 eV too narrow, and can close."], "caution": "Some of these results are doubtful; see the notes after them.", "structure": {"cell": {"a": 9.77, "b": 4.659, "c": 10.083}, "sites": [["Ag", "4i", 0.0841, 0, 0.2859], ["Hg", "2b", 0, 0.5, 0], ["Hg", "2f", 0.25, 0.5, 0.7357], ["S", "4j", 0.006, 0.5, 0.7617], ["I", "2e", 0.25, 0, 0.0219], ["I", "2e", 0.25, 0, 0.5149]], "relaxed_in": "r²SCAN+rVV10", "starting_structure": "a measured one from the Crystallography Open Database"}, "values": {"infrared_active_lines": 21, "strongest_line_cm-1": 326, "its_intensity_km_per_mol": 95.4, "total_intensity_km_per_mol": 399, "highest_polar_longitudinal_frequency_cm-1": 344, "lines": [{"frequency_cm-1": 17, "symmetry": "B3u (∥ a)", "relative_intensity": 2, "raman_active": false, "kinetic_energy": "Ag 76%"}, {"frequency_cm-1": 18, "symmetry": "B2g", "relative_intensity": null, "raman_active": true, "kinetic_energy": "Ag 90%"}, {"frequency_cm-1": 20, "symmetry": "B3g", "relative_intensity": null, "raman_active": true, "kinetic_energy": "Hg 40%, Ag 33%, I 19%"}, {"frequency_cm-1": 24, "symmetry": "B1u (∥ c)", "relative_intensity": 0, "raman_active": false, "kinetic_energy": "Ag 64%, Hg 33%"}, {"frequency_cm-1": 31, "symmetry": "Au", "relative_intensity": null, "raman_active": false, "kinetic_energy": "Hg 46%, Ag 44%"}, {"frequency_cm-1": 31, "symmetry": "Ag", "relative_intensity": null, "raman_active": true, "kinetic_energy": "Ag 79%"}, {"frequency_cm-1": 34, "symmetry": "B1g", "relative_intensity": null, "raman_active": true, "kinetic_energy": "Ag 82%, S 18%"}, {"frequency_cm-1": 37, "symmetry": "B2g", "relative_intensity": null, "raman_active": true, "kinetic_energy": "I 44%, Ag 38%"}, {"frequency_cm-1": 38, "symmetry": "B2u (∥ b)", "relative_intensity": 1, "raman_active": false, "kinetic_energy": "Hg 73%, I 21%"}, {"frequency_cm-1": 45, "symmetry": "B3u (∥ a)", "relative_intensity": 0, "raman_active": false, "kinetic_energy": "Hg 37%, I 31%, Ag 29%"}, {"frequency_cm-1": 47, "symmetry": "Ag", "relative_intensity": null, "raman_active": true, "kinetic_energy": "Hg 45%, Ag 39%, I 16%"}, {"frequency_cm-1": 48, "symmetry": "B3u (∥ a)", "relative_intensity": 6, "raman_active": false, "kinetic_energy": "Hg 78%"}, {"frequency_cm-1": 52, "symmetry": "B3g", "relative_intensity": null, "raman_active": true, "kinetic_energy": "Ag 49%, Hg 32%"}, {"frequency_cm-1": 53, "symmetry": "B1u (∥ c)", "relative_intensity": 10, "raman_active": false, "kinetic_energy": "Hg 65%, Ag 28%"}, {"frequency_cm-1": 54, "symmetry": "B2u (∥ b)", "relative_intensity": 0, "raman_active": false, "kinetic_energy": "Ag 41%, Hg 33%, I 22%"}, {"frequency_cm-1": 55, "symmetry": "Au", "relative_intensity": null, "raman_active": false, "kinetic_energy": "Hg 53%, Ag 40%"}, {"frequency_cm-1": 60, "symmetry": "B3g", "relative_intensity": null, "raman_active": true, "kinetic_energy": "I 72%, Hg 27%"}, {"frequency_cm-1": 61, "symmetry": "Ag", "relative_intensity": null, "raman_active": true, "kinetic_energy": "I 59%, Hg 30%"}, {"frequency_cm-1": 63, "symmetry": "B2u (∥ b)", "relative_intensity": 17, "raman_active": false, "kinetic_energy": "Hg 47%, I 46%"}, {"frequency_cm-1": 66, "symmetry": "B2u (∥ b)", "relative_intensity": 21, "raman_active": false, "kinetic_energy": "I 83%"}, {"frequency_cm-1": 67, "symmetry": "B3g", "relative_intensity": null, "raman_active": true, "kinetic_energy": "I 97%"}, {"frequency_cm-1": 68, "symmetry": "B2g", "relative_intensity": null, "raman_active": true, "kinetic_energy": "Hg 45%, I 34%"}, {"frequency_cm-1": 68, "symmetry": "B3u (∥ a)", "relative_intensity": 35, "raman_active": false, "kinetic_energy": "I 57%, Hg 35%"}, {"frequency_cm-1": 69, "symmetry": "B1u (∥ c)", "relative_intensity": 21, "raman_active": false, "kinetic_energy": "I 61%, Hg 37%"}, {"frequency_cm-1": 71, "symmetry": "Ag", "relative_intensity": null, "raman_active": true, "kinetic_energy": "I 52%, Ag 33%"}, {"frequency_cm-1": 75, "symmetry": "B1u (∥ c)", "relative_intensity": 3, "raman_active": false, "kinetic_energy": "Ag 46%, Hg 28%, I 20%"}, {"frequency_cm-1": 77, "symmetry": "B2g", "relative_intensity": null, "raman_active": true, "kinetic_energy": "I 82%"}, {"frequency_cm-1": 85, "symmetry": "B1u (∥ c)", "relative_intensity": 0, "raman_active": false, "kinetic_energy": "Hg 73%, I 18%"}, {"frequency_cm-1": 85, "symmetry": "B3u (∥ a)", "relative_intensity": 4, "raman_active": false, "kinetic_energy": "Hg 49%, I 36%"}, {"frequency_cm-1": 100, "symmetry": "B3u (∥ a)", "relative_intensity": 4, "raman_active": false, "kinetic_energy": "Ag 57%, I 29%"}, {"frequency_cm-1": 102, "symmetry": "B2g", "relative_intensity": null, "raman_active": true, "kinetic_energy": "Ag 60%, I 35%"}, {"frequency_cm-1": 122, "symmetry": "Ag", "relative_intensity": null, "raman_active": true, "kinetic_energy": "I 61%, Ag 38%"}, {"frequency_cm-1": 125, "symmetry": "B1u (∥ c)", "relative_intensity": 40, "raman_active": false, "kinetic_energy": "I 66%, Ag 33%"}, {"frequency_cm-1": 233, "symmetry": "B1g", "relative_intensity": null, "raman_active": true, "kinetic_energy": "S 82%, Ag 18%", "motion": "stretches Ag–S"}, {"frequency_cm-1": 242, "symmetry": "Au", "relative_intensity": null, "raman_active": false, "kinetic_energy": "S 85%, Ag 15%", "motion": "stretches Ag–S"}, {"frequency_cm-1": 243, "symmetry": "B3g", "relative_intensity": null, "raman_active": true, "kinetic_energy": "S 85%, Ag 15%", "motion": "stretches Ag–S"}, {"frequency_cm-1": 248, "symmetry": "B2u (∥ b)", "relative_intensity": 43, "raman_active": false, "kinetic_energy": "S 85%", "motion": "stretches Ag–S"}, {"frequency_cm-1": 277, "symmetry": "B2g", "relative_intensity": null, "raman_active": true, "kinetic_energy": "S 98%", "motion": "stretches Hg–S"}, {"frequency_cm-1": 285, "symmetry": "Ag", "relative_intensity": null, "raman_active": true, "kinetic_energy": "S 99%", "motion": "stretches Hg–S"}, {"frequency_cm-1": 297, "symmetry": "Ag", "relative_intensity": null, "raman_active": true, "kinetic_energy": "S 99%", "motion": "stretches Hg–S"}, {"frequency_cm-1": 303, "symmetry": "B1u (∥ c)", "relative_intensity": 0, "raman_active": false, "kinetic_energy": "S 99%", "motion": "stretches Hg–S"}, {"frequency_cm-1": 318, "symmetry": "B3u (∥ a)", "relative_intensity": 15, "raman_active": false, "kinetic_energy": "S 79%, Hg 21%", "motion": "stretches Hg–S"}, {"frequency_cm-1": 326, "symmetry": "B1u (∥ c)", "relative_intensity": 100, "raman_active": false, "kinetic_energy": "S 80%, Hg 19%", "motion": "stretches Hg–S"}, {"frequency_cm-1": 329, "symmetry": "B2g", "relative_intensity": null, "raman_active": true, "kinetic_energy": "S 82%, Hg 18%", "motion": "stretches Hg–S"}, {"frequency_cm-1": 334, "symmetry": "B3u (∥ a)", "relative_intensity": 95, "raman_active": false, "kinetic_energy": "S 83%, Hg 17%", "motion": "stretches Hg–S"}]}, "ground_state": {"method": "r²SCAN+rVV10", "program": "dft", "energy_above_hull_meV_per_atom": 0, "magnetic_order": "none"}, "notes_on_the_results": {"notes": ["The second strongest line, at 334 cm⁻¹, is 95% as strong as the strongest, so a small error could make them change places.", "The Born charges, as means over directions and each element's atoms, are 1.19 for Ag, 2.04 for Hg, −1.52 for S and −1.71 for I. A line's dipole needn't follow from the mean Born charges, since their principal values run from 1.46 to 2.38 for Hg, from −2.00 to −1.08 for S and from −2.38 to −1.08 for I.", "The lowest vibration at Γ, at 17 cm⁻¹, is too near zero to tell whether the crystal would distort."]}, "run_times": {"this_property": ["r²SCAN+rVV10 finite-difference Γ-point phonons with their ground state (16 atoms, 32 k-points): 1.8 min on 16 vCPUs (AMD EPYC).", "r²SCAN DFPT permittivity and Born charges with their ground state (16 atoms, 32 k-points, further k-points of its own for the field's response): 36 s on 16 vCPUs (AMD EPYC).", "Together these used 38 vCPU-minutes."]}}